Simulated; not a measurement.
{"material": "amorphous SiO₂/largely crystalline HfO₂ with an oxide layer of 75% Ge and 25% Ti", "family": "dipole layers between amorphous silica and largely crystalline hafnia", "design": {"dopant": "Ge", "codopant": "Ti", "share": 25}, "added_cations_1e14_per_cm2": {"Ge": 5.44, "Ti": 1.81}, "method": "Learned potentials made this structure. NEP89 quenched the two films, and PET-MAD relaxed them, and then, with every mass set to 25 u, melted the middle of the stack at 5000 K, held it at 3200 K for 4.5 ps, cooled it to 1400 K in 9 ps and then to 100 K, and relaxed it. r²SCAN at 500 eV (PAW, Γ point, dipole correction) then relaxed it for up to 12 steps, towards 0.12 eV/Å. Atoms tagged 0 stayed where the potentials put them, and those tagged 2 moved as one body. The undoped stacks' and crystalline oxides' values were calculated beforehand in the DFT code, with the same PAW files. A threshold shift is the vacuum step of a blank, which is the same stack with a layer of HfO₂, less this stack's.", "check_against_measurements": "This method missed its check: for six elements, differences between mean shifts were 0.32 V off, where 0.25 was allowed and predicting no change gives 0.44. That supports a large change's direction, and not its size. The other quantities are unchecked. No measured shift was compared for Ge. Measured with Ti alone, in other stacks: about +0.25 V for 1 nm of its oxide (Maeng et al., Applied Physics Letters 96, 082905, 2010).", "limits": "There is no silicon channel, gate metal or fixed charge, and the layer was put at the interface by hand. The potentials have no explicit long-range electrostatics. PET-MAD's energies favour large dipoles more than r²SCAN's do, so it probably exaggerates differences between layers. The slab's free faces can set its gap. The melt's height is fixed by an assumed volume for each oxide, which the added thickness mostly repeats.", "note": "This is one small glass. Its step scatters from glass to glass by 0.6 to 1.2 V, depending on the layer, so only the mean of many is a prediction. A state's shares are as the DFT code divides it among the atoms, and another division would give other shares.", "zero_of_the_shifts": "The blank only adds HfO₂ to HfO₂, which should shift nothing, yet its vacuum step lies 0.26 ± 0.05 V from that of the stack with no layer, for an unknown cause. So the zero of these shifts is unsure by about that much, and those from the blank were mostly more negative than the measured ones. This layer's mean shift is negative from the blank and positive from the stack with no layer, so the calculation doesn't show which way it moves a threshold.", "threshold_shift_of_all_cells_V": {"mean": -0.03, "standard_error": 0.064, "cells": 124, "mean_from_the_stack_with_no_layer": 0.237}, "r2SCAN": {"vacuum_step_hafnia_less_silica_eV": -0.774, "slab_gap_eV": 3.263, "highest_filled_state_shares": {"Si": 0.0, "O": 0.95, "Hf": 0.05, "Ti": 0.0, "Ge": 0.0}, "lowest_empty_state_shares": {"Si": 0.0, "O": 0.24, "Hf": 0.02, "Ti": 0.72, "Ge": 0.02}, "threshold_shift_V": -0.827, "largest_force_left_eV_per_angstrom": 0.047, "dopants": {"Ge": {"effective_coordination_number": 4.36, "oxygen_bond_angstrom": 1.79, "share_of_its_oxygens_on_Si": 0.24, "share_of_its_oxygens_on_Hf": 0.62}, "Ti": {"effective_coordination_number": 4.44, "oxygen_bond_angstrom": 1.875, "share_of_its_oxygens_on_Si": 0.0, "share_of_its_oxygens_on_Hf": 0.57}}, "Si_O_Si_bridges": 45, "oxygens_on_one_Si": 6, "O_O_bonds": 0}, "structure_from_the_learned_potentials": {"cell_angstrom": [10.5, 10.5, 29.0], "elements": "Si Si Si Si O Si O O O O O O O O Si O Si O O O O Si Si O Si O Si Si O Si O Si O O Si O O Si Si O Si O O O Si O Si O O O O O O O O Si O O O Si O O O O O O Si O O O Si O O O O Hf Hf Hf O O Hf O Hf O Hf O O Hf O O Hf Hf O O Hf Hf O O Hf Hf O O O O Hf O O Hf O Hf O O Hf O O O O O O O Hf O O O O Hf Hf O O O O O Hf Hf O O O O O O O O Hf Hf Ti O Ge O O O O Ge O O Ge O Ge Ge O O Ti O O O O O Ge O", "tags": "101101010100101010011001100100000010100100011100110111110010110101011110122222222111122111122121111111221112212121212212111211212211122212122222111111111111111111111111", "positions_angstrom": [[7.652, 9.804, 14.364], [0.029, 0.477, 6.302], [4.309, 1.225, 11.049], [1.428, 1.054, 9.952], [0.359, 4.674, 5.663], [9.437, 2.564, 11.061], [9.82, 3.483, 7.685], [10.467, 2.373, 16.245], [0.684, 6.24, 7.873], [8.877, 1.26, 11.826], [0.181, 1.954, 5.651], [3.672, 9.9, 7.954], [10.379, 7.573, 10.077], [10.15, 7.222, 5.674], [4.518, 3.9, 9.605], [7.643, 7.976, 5.752], [10.313, 6.172, 9.225], [6.54, 6.491, 7.55], [8.519, 3.264, 5.382], [4.964, 10.479, 10.219], [3.318, 8.52, 10.535], [5.299, 6.483, 8.562], [2.772, 0.63, 7.353], [3.915, 3.871, 13.117], [8.688, 10.167, 11.615], [7.267, 3.893, 7.604], [9.726, 9.904, 8.823], [3.092, 4.777, 12.07], [4.418, 3.445, 8.053], [9.18, 8.419, 6.178], [9.658, 9.838, 5.503], [4.358, 3.107, 6.483], [4.987, 6.878, 5.471], [2.139, 1.494, 8.581], [0.123, 5.004, 11.879], [1.559, 10.446, 6.511], [1.59, 7.899, 12.251], [0.732, 6.16, 6.243], [6.57, 6.749, 5.962], [5.289, 8.026, 9.093], [3.713, 6.039, 6.134], [9.44, 8.628, 7.798], [3.912, 6.239, 7.738], [4.973, 2.553, 10.372], [4.275, 9.249, 9.402], [0.895, 5.156, 16.121], [8.556, 4.02, 8.559], [9.779, 0.637, 7.747], [7.545, 9.803, 12.739], [9.982, 6.424, 12.353], [2.232, 6.563, 5.741], [0.373, 2.157, 10.441], [5.45, 5.26, 9.627], [9.881, 9.183, 12.109], [8.443, 3.106, 9.893], [0.083, 7.799, 11.698], [7.074, 5.351, 5.311], [8.817, 5.601, 8.882], [9.634, 3.755, 12.147], [9.993, 3.36, 6.074], [0.422, 5.089, 10.273], [4.018, 8.743, 13.179], [3.708, 4.437, 5.786], [0.645, 10.137, 9.658], [3.584, 1.677, 6.394], [1.56, 4.764, 12.554], [7.146, 3.866, 5.98], [2.672, 1.01, 10.994], [3.717, 6.336, 12.289], [8.557, 9.948, 9.987], [3.18, 7.937, 12.054], [5.812, 2.971, 5.749], [5.518, 7.636, 15.059], [0.624, 6.649, 23.636], [7.627, 6.648, 23.629], [4.127, 0.03, 22.158], [5.876, 2.694, 23.259], [7.626, 0.032, 22.16], [5.876, 4.165, 21.866], [9.379, 6.693, 21.673], [9.376, 2.694, 23.265], [5.689, 2.907, 17.766], [2.348, 7.014, 19.642], [5.822, 5.406, 18.217], [5.748, 6.815, 19.6], [5.878, 6.692, 21.673], [9.377, 4.165, 21.875], [6.673, 1.44, 16.357], [2.35, 3.357, 18.017], [7.54, 0.238, 20.067], [9.469, 6.384, 19.508], [7.627, 5.279, 22.156], [7.622, 3.842, 23.686], [0.801, 5.533, 20.017], [0.627, 5.281, 22.161], [4.104, 4.243, 18.314], [8.583, 7.464, 18.066], [7.582, 5.685, 20.018], [0.465, 3.781, 17.453], [4.274, 9.466, 18.289], [2.821, 6.139, 17.816], [3.766, 8.997, 16.401], [2.373, 1.445, 21.676], [2.375, 9.418, 21.875], [9.31, 1.125, 19.478], [2.328, 8.861, 18.601], [5.716, 0.412, 17.827], [0.624, 0.032, 22.162], [5.878, 1.442, 21.676], [5.874, 1.59, 19.547], [2.373, 6.696, 21.678], [0.679, 0.295, 20.087], [4.126, 5.28, 22.157], [7.39, 5.625, 16.231], [4.128, 6.646, 23.631], [0.826, 0.09, 15.496], [9.376, 9.416, 21.87], [4.127, 3.839, 23.684], [4.176, 8.042, 19.848], [5.877, 9.414, 21.869], [7.284, 7.527, 16.595], [0.34, 7.906, 19.427], [8.4, 1.149, 17.482], [0.626, 1.399, 23.636], [5.595, 2.514, 14.89], [7.455, 4.187, 18.074], [2.376, 2.694, 23.262], [2.692, 0.77, 17.619], [7.625, 9.09, 23.686], [0.623, 9.092, 23.687], [7.672, 2.75, 19.478], [3.675, 0.386, 14.799], [2.244, 1.682, 19.454], [2.375, 7.944, 23.263], [4.127, 9.089, 23.685], [0.627, 3.842, 23.689], [10.139, 10.224, 17.812], [7.627, 1.399, 23.635], [4.103, 2.802, 19.742], [4.126, 1.397, 23.63], [2.376, 4.166, 21.872], [9.376, 1.445, 21.679], [5.877, 7.942, 23.259], [9.375, 7.943, 23.259], [4.581, 6.177, 14.402], [4.644, 1.289, 12.618], [0.694, 8.867, 17.985], [9.378, 4.787, 18.218], [4.734, 4.966, 15.797], [2.88, 6.715, 14.887], [4.117, 0.287, 19.947], [9.804, 0.762, 16.284], [2.646, 2.518, 15.081], [4.042, 5.521, 19.996], [4.064, 2.248, 13.998], [5.942, 8.157, 18.041], [2.328, 0.938, 15.872], [1.903, 6.526, 16.298], [0.774, 7.856, 16.568], [0.291, 2.522, 19.138], [6.395, 4.354, 15.2], [8.203, 8.516, 15.123], [8.456, 0.61, 15.017], [3.22, 4.371, 10.5], [7.655, 3.229, 16.218], [6.171, 5.298, 13.745], [4.527, 9.232, 14.852], [6.156, 10.19, 15.002]]}, "structure_after_r2SCAN": {"cell_angstrom": [10.5, 10.5, 29.0], "elements": "Si Si Si Si O Si O O O O O O O O Si O Si O O O O Si Si O Si O Si Si O Si O Si O O Si O O Si Si O Si O O O Si O Si O O O O O O O O Si O O O Si O O O O O O Si O O O Si O O O O Hf Hf Hf O O Hf O Hf O Hf O O Hf O O Hf Hf O O Hf Hf O O Hf Hf O O O O Hf O O Hf O Hf O O Hf O O O O O O O Hf O O O O Hf Hf O O O O O Hf Hf O O O O O O O O Hf Hf Ti O Ge O O O O Ge O O Ge O Ge Ge O O Ti O O O O O Ge O", "tags": "101101010100101010011001100100000010100100011100110111110010110101011110122222222111122111122121111111221112212121212212111211212211122212122222111111111111111111111111", "positions_angstrom": [[7.529, 9.818, 14.13], [0.029, 0.477, 6.302], [4.319, 1.208, 10.979], [1.422, 1.066, 9.955], [0.359, 4.674, 5.663], [9.426, 2.565, 11.052], [9.82, 3.483, 7.685], [10.392, 2.364, 15.933], [0.684, 6.24, 7.873], [8.847, 1.249, 11.77], [0.181, 1.954, 5.651], [3.672, 9.9, 7.954], [10.312, 7.591, 10.053], [10.15, 7.222, 5.674], [4.497, 3.908, 9.584], [7.643, 7.976, 5.752], [10.299, 6.184, 9.217], [6.54, 6.491, 7.55], [8.519, 3.264, 5.382], [4.962, 10.45, 10.175], [3.203, 8.514, 10.38], [5.299, 6.483, 8.562], [2.772, 0.63, 7.353], [3.892, 3.857, 12.896], [8.607, 10.171, 11.524], [7.267, 3.893, 7.604], [9.726, 9.904, 8.823], [3.013, 4.777, 11.926], [4.418, 3.445, 8.053], [9.18, 8.419, 6.178], [9.658, 9.838, 5.503], [4.358, 3.107, 6.483], [4.987, 6.878, 5.471], [2.139, 1.494, 8.581], [0.07, 5.018, 11.876], [1.559, 10.446, 6.511], [1.513, 7.927, 12.171], [0.732, 6.16, 6.243], [6.57, 6.749, 5.962], [5.3, 8.019, 9.101], [3.713, 6.039, 6.134], [9.44, 8.628, 7.798], [3.912, 6.239, 7.738], [4.956, 2.554, 10.325], [4.265, 9.232, 9.362], [0.78, 5.157, 15.786], [8.556, 4.02, 8.559], [9.779, 0.637, 7.747], [7.37, 9.794, 12.512], [9.913, 6.432, 12.343], [2.232, 6.563, 5.741], [0.378, 2.176, 10.449], [5.437, 5.261, 9.63], [9.769, 9.182, 12.077], [8.436, 3.104, 9.883], [-0.006, 7.808, 11.678], [7.074, 5.351, 5.311], [8.817, 5.601, 8.882], [9.602, 3.754, 12.142], [9.993, 3.36, 6.074], [0.391, 5.111, 10.275], [3.974, 8.761, 12.947], [3.708, 4.437, 5.786], [0.621, 10.153, 9.679], [3.584, 1.677, 6.394], [1.52, 4.778, 12.511], [7.146, 3.866, 5.98], [2.676, 1.009, 10.98], [3.637, 6.342, 12.068], [8.506, 9.959, 9.908], [3.086, 7.934, 11.896], [5.812, 2.971, 5.749], [5.47, 7.674, 14.791], [0.49, 6.632, 23.294], [7.494, 6.631, 23.286], [3.993, 0.013, 21.816], [5.742, 2.677, 22.916], [7.493, 0.014, 21.818], [5.743, 4.148, 21.524], [9.245, 6.676, 21.331], [9.242, 2.677, 22.923], [5.582, 2.896, 17.467], [2.22, 7.004, 19.304], [5.686, 5.399, 17.875], [5.615, 6.791, 19.268], [5.744, 6.675, 21.331], [9.244, 4.148, 21.532], [6.57, 1.463, 16.095], [2.22, 3.354, 17.714], [7.414, 0.223, 19.726], [9.351, 6.367, 19.183], [7.493, 5.262, 21.813], [7.489, 3.825, 23.344], [0.677, 5.509, 19.671], [0.493, 5.264, 21.819], [3.982, 4.217, 18.004], [8.474, 7.475, 17.772], [7.448, 5.661, 19.67], [0.347, 3.789, 17.136], [4.166, 9.447, 17.996], [2.7, 6.123, 17.48], [3.641, 8.954, 16.123], [2.24, 1.428, 21.334], [2.242, 9.401, 21.532], [9.183, 1.101, 19.13], [2.218, 8.854, 18.283], [5.594, 0.404, 17.522], [0.491, 0.015, 21.819], [5.745, 1.425, 21.333], [5.749, 1.582, 19.232], [2.239, 6.679, 21.335], [0.553, 0.276, 19.739], [3.993, 5.263, 21.815], [7.319, 5.641, 15.939], [3.994, 6.63, 23.289], [0.707, 0.105, 15.116], [9.242, 9.399, 21.527], [3.994, 3.822, 23.342], [4.049, 8.018, 19.531], [5.744, 9.397, 21.527], [7.187, 7.537, 16.313], [0.236, 7.868, 19.055], [8.305, 1.142, 17.158], [0.492, 1.382, 23.294], [5.532, 2.556, 14.659], [7.337, 4.201, 17.786], [2.243, 2.676, 22.919], [2.54, 0.768, 17.302], [7.491, 9.073, 23.344], [0.49, 9.074, 23.344], [7.549, 2.73, 19.152], [3.57, 0.404, 14.561], [2.098, 1.679, 19.131], [2.242, 7.927, 22.92], [3.993, 9.072, 23.343], [0.493, 3.825, 23.346], [10.039, 10.207, 17.449], [7.493, 1.382, 23.293], [3.979, 2.789, 19.426], [3.992, 1.38, 23.288], [2.243, 4.149, 21.53], [9.242, 1.428, 21.337], [5.743, 7.925, 22.916], [9.242, 7.926, 22.917], [4.563, 6.22, 14.114], [4.714, 1.264, 12.518], [0.599, 8.857, 17.632], [9.26, 4.791, 17.884], [4.711, 4.984, 15.467], [2.836, 6.698, 14.59], [3.987, 0.275, 19.624], [9.703, 0.762, 15.942], [2.558, 2.55, 14.824], [3.914, 5.505, 19.661], [4.006, 2.256, 13.803], [5.838, 8.152, 17.744], [2.179, 0.96, 15.567], [1.8, 6.521, 15.959], [0.7, 7.878, 16.194], [0.15, 2.516, 18.804], [6.371, 4.38, 14.879], [8.129, 8.548, 14.871], [8.354, 0.635, 14.692], [3.13, 4.356, 10.362], [7.577, 3.246, 15.943], [6.137, 5.353, 13.427], [4.432, 9.26, 14.617], [6.049, 10.205, 14.781]]}, "run_times": ["melt and quench of 2 cells with the learned potential PET-MAD, 64 runs (168 atoms): 2,478 to 6,967 s each on 4 vCPUs (AMD EPYC, Intel Xeon).", "r²SCAN relaxation, 127 runs (168 atoms): 91 to 1,007 s each on 16 vCPUs (AMD EPYC, Intel Xeon).", "HSE06 single point, 4 runs (168 atoms): 656 to 1,028 s each on 16 vCPUs (AMD EPYC, Intel Xeon)."]}